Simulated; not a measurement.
{"formula": "Sr2VMoO6", "space_group": "Cmmm", "property": "electric field gradients and quadrupole couplings", "method": {"name": "r²SCAN+U (U = 1 eV on V and 2.7 eV on Mo)", "program": "our DFT code", "known_error": "In our tests on 74 crystals, none a known magnet or with a U, 83 quadrupole couplings lay typically 10% from the measured ones, but small ones can be far off, and in four salts with nearly degenerate d orbitals Fe's Mössbauer splittings were mostly 1.6 to 3 times too large."}, "notes": ["The gradients are for atoms at rest. Vzz is the tensor's principal value of largest size. A coupling is the size of eQVzz/h, for the isotope's tabulated quadrupole moment Q (Stone, IAEA, INDC(NDS)-0833, 2021). A site's number counts its element's sites in the structure's order.", "The gradients are those of the magnetic state, whose order, uneven filling of the orbitals or slight distortion can give a site a gradient or an asymmetry that the structure's symmetry forbids. Where it makes a site's atoms differ, the largest is given. An NQR line leaves out the hyperfine field of that order, which would split it.", "The remaining notes are on the crystal's structure and ground state.", "In r²SCAN+U, our DFT code puts Mo₂O₃, of which our lists have no measured sample, 0.2 eV per Mo below a mixture of Mo and MoO₂, with the metal at its fitted energy. VASP, whose U acts on other orbitals, puts it 0.1 eV above. So the energy of a reaction in which trivalent Mo changes its valence is unsure by a few tenths of an eV per Mo, which can bear on the energy above the hull.", "The gap in r²SCAN+U may be too narrow, but a U on Mo or W can also open a gap in a crystal that is really a metal.", "r²SCAN+U can choose the wrong magnetic order, or give one to a crystal that really has none.", "A U can give moments to a compound with one d electron that really has none, as it does the metal SrVO₃, and VO₂, whose ions really pair.", "With a U, an order of the d orbitals can distort a crystal far more than it really does."], "caution": "Some of these results are doubtful; see the notes after them.", "structure": {"cell": {"a": 7.825, "b": 7.863, "c": 7.92}, "sites": [["Sr", "8m", 0.25, 0.25, 0.2505], ["V", "2a", 0, 0, 0], ["V", "2d", 0, 0, 0.5], ["Mo", "2b", 0.5, 0, 0], ["Mo", "2c", 0.5, 0, 0.5], ["O", "4g", 0.2371, 0, 0], ["O", "4h", 0.2475, 0, 0.5], ["O", "4i", 0, 0.2484, 0], ["O", "4j", 0, 0.2484, 0.5], ["O", "4k", 0, 0, 0.2566], ["O", "4l", 0, 0.5, 0.2461]], "relaxed_in": "r²SCAN+U (U = 1 eV on V and 2.7 eV on Mo)", "starting_structure": "a calculated one from the Materials Project"}, "values": {"sites": {"Sr": {"Vzz_1e21_V_per_m2": -1.4, "asymmetry": 0.67, "isotope": "87Sr", "quadrupole_coupling_size_MHz": 10.4, "highest_NQR_line_MHz": 1.66}, "V1": {"Vzz_1e21_V_per_m2": -2.95, "asymmetry": 0.17, "Vzz_axis": "along b (towards a neighbouring O)", "isotope": "51V", "quadrupole_coupling_size_MHz": 3.71, "highest_NQR_line_MHz": 0.792}, "V2": {"Vzz_1e21_V_per_m2": 7.11, "asymmetry": 0.19, "Vzz_axis": "along c (towards a neighbouring O)", "isotope": "51V", "quadrupole_coupling_size_MHz": 8.93, "highest_NQR_line_MHz": 1.91}, "Mo1": {"Vzz_1e21_V_per_m2": -4.22, "asymmetry": 0.84, "isotope": "95Mo", "quadrupole_coupling_size_MHz": 2.24, "highest_NQR_line_MHz": 0.609}, "Mo2": {"Vzz_1e21_V_per_m2": -9.48, "asymmetry": 0.11, "isotope": "95Mo", "quadrupole_coupling_size_MHz": 5.04, "highest_NQR_line_MHz": 1.51}, "O1": {"Vzz_1e21_V_per_m2": 3.14, "asymmetry": 0.58, "isotope": "17O", "quadrupole_coupling_size_MHz": 1.94, "highest_NQR_line_MHz": 0.551}, "O2": {"Vzz_1e21_V_per_m2": 3.24, "asymmetry": 0.13, "isotope": "17O", "quadrupole_coupling_size_MHz": 2.0, "highest_NQR_line_MHz": 0.599}, "O3": {"Vzz_1e21_V_per_m2": 3.6, "asymmetry": 0.7, "isotope": "17O", "quadrupole_coupling_size_MHz": 2.23, "highest_NQR_line_MHz": 0.62}, "O4": {"Vzz_1e21_V_per_m2": 3.42, "asymmetry": 0.07, "isotope": "17O", "quadrupole_coupling_size_MHz": 2.12, "highest_NQR_line_MHz": 0.635}, "O5": {"Vzz_1e21_V_per_m2": 4.54, "asymmetry": 0.05, "isotope": "17O", "quadrupole_coupling_size_MHz": 2.81, "highest_NQR_line_MHz": 0.843}, "O6": {"Vzz_1e21_V_per_m2": 3.48, "asymmetry": 0.53, "isotope": "17O", "quadrupole_coupling_size_MHz": 2.15, "highest_NQR_line_MHz": 0.615}}}, "ground_state": {"method": "r²SCAN+U", "program": "our DFT code", "energy_above_hull_meV_per_atom": 16, "magnetic_order": "ferrimagnetic", "kind_of_order_is_decided_in_this_method": false}, "notes_on_the_results": {"notes": ["By Löwdin's projections, V1's d orbitals hold 3.21 electrons, and dxy + dx²−y² − (dxz + dyz)/2 − dz² is −0.24, with z along the axis of Vzz; V2's d orbitals hold 3.21 electrons, and dxy + dx²−y² − (dxz + dyz)/2 − dz² is +0.49, with z along the axis of Vzz. These counts move charge from anions to cations, so they compare only between sites with like neighbours, and to about 0.03 electron. A positive imbalance makes Vzz more positive, but uneven p orbitals, which aren't counted, often outweigh it.", "Where the asymmetry is near 1, Vzz's sign and axis say little.", "The remaining notes are on the crystal's structure and ground state.", "The crystal's structure is within 0.1 Å of space group P4/mmm.", "The crystal's relaxation began in space group P4/mmm with 20 atoms in the primitive cell, and didn't keep that symmetry.", "Another structure of this formula, one built by analogy with a form of Sr₂MnMoO₆, in space group I4/m, lies 8 meV per atom below the crystal.", "The lowest calculated mixture of competing phases rests on the fitted energy of Mo, with which that metal's compounds are usually off by 0.1 eV for each of its atoms, and seldom by over 0.3. Alloys and other metal-rich compounds of Mo are left out in r²SCAN+U, and one of them might lower the mixture.", "The magnetic order is undecided, since the states that were compared may fill their orbitals differently.", "The electrons with a U may settle in several states, and this is the lowest that a search found in this cell."]}, "run_times": {"this_property": ["Our DFT code, r²SCAN+U single point with electric field gradients (40 atoms, 96 k-points, spin-polarised): 77 s on 16 vCPUs (AMD EPYC).", "Our DFT code, r²SCAN+U single point (40 atoms, 96 k-points, spin-polarised): 1.9 min on 16 vCPUs (AMD EPYC).", "Together these used 51 vCPU-minutes."]}}